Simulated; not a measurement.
{"formula": "Li2SrSbH", "space_group": "Cmcm", "property": "relaxed structure and formation energy", "method": {"name": "r²SCAN", "program": "dft", "known_error": "On compounds other than oxides and halides in our tests, it missed measured formation enthalpies by 0.06 eV per atom and volumes by 1.6% on average. Its competing phases and elements may have used any of our builds. Put on one zero, their energies agreed within 0.13 meV per atom in nine of ten, but about one magnetic run in fifty ended in another state."}, "notes": ["A learned potential took the relaxation's first steps, and DFT finished it. No distortion of lower symmetry was looked for, except any that an order of spins or orbitals brings, so the crystal may be unstable against one.", "The values with spin–orbit coupling rest on a further run, with no atom moved. All the others leave it out.", "The hull is built from a list of measured and predicted phases of these elements, in the same method. Most of those were relaxed by a learned potential and then loosely by DFT, which in a few left the potential's cell as it was.", "The formation energy leaves out zero-point energy, which matters with so much hydrogen.", "The formation energy is relative to bcc Li, fcc Sr (ferromagnetic in r²SCAN, unlike the real metal; the moments lower that metal by about 8 meV per Sr atom), rhombohedral Sb and H₂ molecules.", "Our list of phases has no other structure of this formula, so none was compared.", "The gap in r²SCAN is typically 20 to 30% too narrow, by our tests.", "With spin–orbit coupling a gap in r²SCAN is usually too narrow, so it needn't be nearer the real one than the gap without."], "values": {"formation_energy_eV_per_atom": -0.801, "energy_above_hull_meV_per_atom": 70, "cohesive_energy_eV_per_atom": 2.77, "band_gap_eV": 1.45, "gap_is_direct": false, "least_direct_gap_eV": 1.53, "density_g_per_cm3": 3.72, "volume_Å3_per_atom": 20.05, "magnetic_order": "none", "formation_energy_with_spin_orbit_eV_per_atom": -0.801, "band_gap_with_spin_orbit_eV": 1.33, "least_direct_gap_with_spin_orbit_eV": 1.41, "dimensions_of_bonding": 3, "is_polar": false, "nearest_neighbours_Å": {"Li–H": 1.85, "Li–Sb": 2.77, "Sr–H": 3.09}, "neighbours": {"Li": "1 H at 1.85 Å and 3 Sb (2 at 2.77 and 1 at 2.83 Å)", "Sr": "4 H at 3.09 Å, 3 Sb (1 at 3.28 and 2 at 3.41 Å) and 6 Li (4 at 3.40 and 2 at 3.46 Å) [2 more Sb at 4.08 Å]", "Sb": "6 Li (4 at 2.77 and 2 at 2.83 Å) and 3 Sr (1 at 3.28 and 2 at 3.41 Å) [2 more Sr at 4.08 Å]", "H": "2 Li at 1.85 Å (180° apart) and 4 Sr at 3.09 Å [HLi₂Sr₄ octahedron, angles 83 to 97°]"}, "shortest_distances_of_other_pairs_Å": {"Li–Li": 2.86}, "lowest_mixture_of_other_formulas": [{"formula": "LiSrSb", "space_group": "Pnma", "share_of_atoms": 0.6, "formation_energy_eV_per_atom": -1.139, "structure_is_from": "the Materials Project"}, {"formula": "LiH", "space_group": "Fm-3m", "share_of_atoms": 0.4, "formation_energy_eV_per_atom": -0.468, "structure_is_from": "the Materials Project"}], "energy_above_that_mixture_meV_per_atom": 70}, "structure": {"cell": {"a": 4.578, "b": 11.621, "c": 7.536}, "sites": [["Li", "8f", 0, 0.1547, 0.0603], ["Sr", "4c", 0, 0.426, 0.25], ["Sb", "4c", 0, 0.7086, 0.25], ["H", "4a", 0, 0, 0]], "relaxed_in": "r²SCAN", "before_relaxation": {"source": "a calculated one from the Alexandria database", "space_group": "Cmcm", "cell": {"a": 4.59, "b": 11.653, "c": 7.515}, "sites": [["Li", "8f", 0, 0.1541, 0.0601], ["Sr", "4c", 0, 0.4262, 0.25], ["Sb", "4c", 0, 0.7084, 0.25], ["H", "4a", 0, 0, 0]]}}, "notes_on_the_results": {"notes": ["Through its 4 H, Sr shares edges with 4 Sr, and corners with 4 Sr (Sr–H–Sr 180°). That count leaves out Li and Sb.", "No moments survive from a start with parallel spins.", "The band gap is indirect, from the zone-boundary point k = (0, 1, 0) to a point near k = (0.3, 0.02, 0.41). The least direct gap lies at the zone-boundary point k = (0, 1, 0). Here k is in the reciprocal axes of the conventional cell."]}, "run_times": {"relaxation_and_ground_state": ["The learned potential PET-MAD, first guess at the structure, which DFT may not use (10 atoms): 14 s on 4 vCPUs (AMD EPYC).", "r²SCAN single point, 3 runs (10 atoms): from 5 s (45 k-points) to 10 s (240 k-points) on 4 vCPUs (Intel Xeon), summing to 24 s.", "r²SCAN relaxation (10 atoms, 48 k-points, 6 steps): 13 s on 4 vCPUs (Intel Xeon).", "r²SCAN single point with band energies, 3 runs (10 atoms, 48 k-points): from 7 s (bands at 20 k-points) to 12 s (bands at 76 k-points) on 4 vCPUs (Intel Xeon), summing to 26 s.", "r²SCAN+SOC single point with band energies, 2 runs (10 atoms, 45 k-points): 8 s (bands at 11 k-points) and 16 s (with a search for the band edges over many further k-points) on 16 vCPUs (Intel Xeon).", "Together these used 12 vCPU-minutes."]}}